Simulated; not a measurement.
{"formula": "SnSO4", "space_group": "P-1", "property": "infrared spectrum", "method": {"name": "r²SCAN+rVV10, from the harmonic vibrations at Γ and the Born charges, with the response to a field in r²SCAN", "program": "dft", "known_error": "In our tests of r²SCAN on 200 measured infrared and Raman lines of 41 crystals, half of the frequencies were within 1.6% and nine in ten within 7%, soft ones worst, but no intensity was compared with a measurement."}, "notes": ["By symmetry, the optical modes are 18Ag, seen in Raman spectra alone; and 15Au, seen in infrared spectra alone.", "Only a few kinds of bond are examined in naming a mode's motion, so it may also stretch others.", "The lines are at their harmonic, transverse frequencies. Stability away from Γ wasn't calculated. Intensities are areas, averaged over directions and for a mole of the formula as it's written. A relative one has the largest as 100, and is null where symmetry forbids the line. Only the main shares of the kinetic energy are given.", "The values leave out spin–orbit coupling.", "The remaining notes are on the crystal's structure and ground state.", "The gap in r²SCAN+rVV10 is typically 20 to 30% too narrow, by our tests."], "caution": "Some of these results are doubtful; see the notes after them.", "values": {"infrared_active_lines": 15, "strongest_line_cm-1": 1139, "its_intensity_km_per_mol": 1532, "total_intensity_km_per_mol": 5582, "highest_polar_longitudinal_frequency_cm-1": 1252, "lines": [{"frequency_cm-1": 49, "symmetry": "Ag", "relative_intensity": null, "raman_active": true, "kinetic_energy": "Sn 77%, O 17%"}, {"frequency_cm-1": 60, "symmetry": "Ag", "relative_intensity": null, "raman_active": true, "kinetic_energy": "Sn 60%, O 35%"}, {"frequency_cm-1": 79, "symmetry": "Ag", "relative_intensity": null, "raman_active": true, "kinetic_energy": "O 63%, Sn 31%"}, {"frequency_cm-1": 80, "symmetry": "Au", "relative_intensity": 27, "raman_active": false, "kinetic_energy": "O 50%, Sn 38%", "motion": "stretches Sn–O"}, {"frequency_cm-1": 96, "symmetry": "Ag", "relative_intensity": null, "raman_active": true, "kinetic_energy": "O 47%, Sn 40%"}, {"frequency_cm-1": 101, "symmetry": "Au", "relative_intensity": 4, "raman_active": false, "kinetic_energy": "O 67%, Sn 25%"}, {"frequency_cm-1": 114, "symmetry": "Ag", "relative_intensity": null, "raman_active": true, "kinetic_energy": "O 79%"}, {"frequency_cm-1": 119, "symmetry": "Ag", "relative_intensity": null, "raman_active": true, "kinetic_energy": "O 47%, Sn 39%"}, {"frequency_cm-1": 130, "symmetry": "Au", "relative_intensity": 0, "raman_active": false, "kinetic_energy": "O 93%", "motion": "turns SO₄ groups"}, {"frequency_cm-1": 154, "symmetry": "Ag", "relative_intensity": null, "raman_active": true, "kinetic_energy": "O 83%, S 15%"}, {"frequency_cm-1": 161, "symmetry": "Au", "relative_intensity": 6, "raman_active": false, "kinetic_energy": "O 75%, Sn 19%", "motion": "turns SO₄ groups"}, {"frequency_cm-1": 177, "symmetry": "Ag", "relative_intensity": null, "raman_active": true, "kinetic_energy": "O 71%"}, {"frequency_cm-1": 195, "symmetry": "Au", "relative_intensity": 11, "raman_active": false, "kinetic_energy": "O 81%", "motion": "turns SO₄ groups"}, {"frequency_cm-1": 202, "symmetry": "Au", "relative_intensity": 14, "raman_active": false, "kinetic_energy": "O 59%, Sn 30%"}, {"frequency_cm-1": 239, "symmetry": "Ag", "relative_intensity": null, "raman_active": true, "kinetic_energy": "O 69%, Sn 26%"}, {"frequency_cm-1": 406, "symmetry": "Au", "relative_intensity": 1, "raman_active": false, "kinetic_energy": "O 99%", "motion": "bends SO₄ groups"}, {"frequency_cm-1": 417, "symmetry": "Ag", "relative_intensity": null, "raman_active": true, "kinetic_energy": "O 100%", "motion": "bends SO₄ groups"}, {"frequency_cm-1": 452, "symmetry": "Au", "relative_intensity": 0, "raman_active": false, "kinetic_energy": "O 99%", "motion": "bends SO₄ groups"}, {"frequency_cm-1": 454, "symmetry": "Ag", "relative_intensity": null, "raman_active": true, "kinetic_energy": "O 99%", "motion": "bends SO₄ groups"}, {"frequency_cm-1": 568, "symmetry": "Au", "relative_intensity": 7, "raman_active": false, "kinetic_energy": "O 74%, S 26%", "motion": "bends SO₄ groups"}, {"frequency_cm-1": 575, "symmetry": "Ag", "relative_intensity": null, "raman_active": true, "kinetic_energy": "O 75%, S 25%", "motion": "bends SO₄ groups"}, {"frequency_cm-1": 594, "symmetry": "Au", "relative_intensity": 3, "raman_active": false, "kinetic_energy": "O 74%, S 26%", "motion": "bends SO₄ groups"}, {"frequency_cm-1": 613, "symmetry": "Ag", "relative_intensity": null, "raman_active": true, "kinetic_energy": "O 76%, S 23%", "motion": "bends SO₄ groups"}, {"frequency_cm-1": 624, "symmetry": "Au", "relative_intensity": 8, "raman_active": false, "kinetic_energy": "O 71%, S 28%", "motion": "bends SO₄ groups"}, {"frequency_cm-1": 629, "symmetry": "Ag", "relative_intensity": null, "raman_active": true, "kinetic_energy": "O 73%, S 26%", "motion": "bends SO₄ groups"}, {"frequency_cm-1": 992, "symmetry": "Au", "relative_intensity": 11, "raman_active": false, "kinetic_energy": "O 97%", "motion": "stretches S–O symmetrically"}, {"frequency_cm-1": 1000, "symmetry": "Ag", "relative_intensity": null, "raman_active": true, "kinetic_energy": "O 96%", "motion": "stretches S–O"}, {"frequency_cm-1": 1038, "symmetry": "Au", "relative_intensity": 92, "raman_active": false, "kinetic_energy": "O 56%, S 44%", "motion": "stretches S–O antisymmetrically"}, {"frequency_cm-1": 1039, "symmetry": "Ag", "relative_intensity": null, "raman_active": true, "kinetic_energy": "O 59%, S 41%", "motion": "stretches S–O antisymmetrically"}, {"frequency_cm-1": 1083, "symmetry": "Au", "relative_intensity": 79, "raman_active": false, "kinetic_energy": "O 60%, S 40%", "motion": "stretches S–O antisymmetrically"}, {"frequency_cm-1": 1084, "symmetry": "Ag", "relative_intensity": null, "raman_active": true, "kinetic_energy": "O 57%, S 43%", "motion": "stretches S–O antisymmetrically"}, {"frequency_cm-1": 1113, "symmetry": "Ag", "relative_intensity": null, "raman_active": true, "kinetic_energy": "O 56%, S 44%", "motion": "stretches S–O antisymmetrically"}, {"frequency_cm-1": 1139, "symmetry": "Au", "relative_intensity": 100, "raman_active": false, "kinetic_energy": "O 57%, S 43%", "motion": "stretches S–O antisymmetrically"}]}, "structure": {"cell": {"a": 4.79, "b": 4.966, "c": 7.246, "alpha": 96.71, "beta": 100.67, "gamma": 88.03}, "sites": [["Sn", "2i", 0.2298, 0.6949, 0.6991], ["S", "2i", 0.257, 0.8122, 0.191], ["O", "2i", 0.0346, 0.1766, 0.7708], ["O", "2i", 0.2642, 0.6764, 0.9999], ["O", "2i", 0.359, 0.0962, 0.2096], ["O", "2i", 0.4431, 0.6576, 0.3305]], "relaxed_in": "r²SCAN+rVV10", "starting_structure": "a calculated one from the Materials Project"}, "ground_state": {"method": "r²SCAN+rVV10", "program": "dft", "energy_above_hull_meV_per_atom": 72, "magnetic_order": "none"}, "notes_on_the_results": {"notes": ["The second strongest line, at 1038 cm⁻¹, is 92% as strong as the strongest, so a small error could make them change places.", "The Born charges, as means over directions and each element's atoms, are 3.49 for Sn, 4.20 for S and −1.92 for O. A line's dipole needn't follow from the mean Born charges, since their principal values run from −3.88 to −0.82 for O.", "The remaining notes are on the crystal's structure and ground state.", "The crystal's relaxation began in space group P-1 with 24 atoms in the primitive cell, and ended within 0.03 Å of a smaller cell in that group.", "Another structure of this formula, a measured one (COD 2106908) in space group Pnma, lies 18 meV per atom below the crystal."]}, "run_times": {"this_property": ["r²SCAN+rVV10 finite-difference Γ-point phonons with their ground state (12 atoms, 60 k-points): 77 s on 16 vCPUs (AMD EPYC).", "r²SCAN DFPT permittivity and Born charges with their ground state (12 atoms, 60 k-points, further k-points of its own for the field's response): 14 s on 16 vCPUs (AMD EPYC).", "Together these used 24 vCPU-minutes."]}}